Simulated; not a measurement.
{"formula": "Al2TiCl8", "space_group": "P2_1/c", "property": "orbital make-up of the electronic states", "method": {"name": "r²SCAN+U+rVV10 (U = 1.4 eV on Ti), with Löwdin's projections of the states", "program": "our DFT code", "known_error": "In our tests on eleven compounds of Cr to Ni, VASP's U, which acts on other orbitals than our DFT code's, gave the d states 1 to 9 points more of the valence edge, in one made the lowest empty state another band's, and moved the d states' centre up by up to 0.4 eV and the anion's p down by up to 0.6 in the five where those were compared, while another choice of orbitals often changes a share by 10 to 60% of itself."}, "notes": ["Our DFT code projects the states on free atoms' orbitals, made orthogonal by Löwdin's method, and our own script averages over energy, so counts and shares are approximate.", "A shell's centre is the mean energy of the middle 80% of its filled states, over all its element's atoms, and its marks are the means around their 10% and 90% points. Its count includes its share of the bonds, so a formally empty shell has one too.", "Energies are from the valence-band top, and states are counted down to −17 eV. A shell may have gaps between its marks, so its centre is a mean and needn't be a level. Weight in a distant band can pull a mark far out, and the centre too.", "The U lowers the filled states of the shell that it acts on and raises the empty ones, so these figures depend on its size.", "The shares of the highest filled and the lowest empty state are means over any states that are degenerate with them. Those within 0.3 eV can differ, since a flatter band nearby can outweigh that state.", "The rest of the states lies in shells that aren't named, such as most elements' outer s, or in no orbital, as between the atoms. Most metals' empty p shells aren't projected on, so their neighbours' counts and shares take in part of that weight.", "The remaining notes are on the crystal's structure and ground state.", "In our tests on five chlorides and bromides, the gap in r²SCAN with a U was up to 1.5 eV too narrow.", "r²SCAN+U+rVV10 can choose the wrong magnetic order, or give one to a crystal that really has none."], "caution": "The crystal's structure or ground state is in some doubt; see the notes after the results.", "structure": {"cell": {"a": 5.976, "b": 7.565, "c": 12.585, "beta": 93.39}, "sites": [["Al", "4e", 0.3885, 0.2416, 0.4094], ["Ti", "2a", 0, 0, 0], ["Cl", "4e", 0.2433, 0.0193, 0.839], ["Cl", "4e", 0.2682, 0.2421, 0.0691], ["Cl", "4e", 0.2479, 0.7492, 0.5861], ["Cl", "4e", 0.2735, 0.0113, 0.3315]], "relaxed_in": "r²SCAN+U+rVV10 (U = 1.4 eV on Ti)", "starting_structure": "a calculated one from the Materials Project"}, "values": {"filled_shells": {"Al 3p": {"electrons_per_atom": 1.4, "centre_eV": null, "lower_mark_eV": null, "upper_mark_eV": -4.1}, "Ti 3d": {"electrons_per_atom": 2.6, "centre_eV": -1.14, "lower_mark_eV": -5.8, "upper_mark_eV": 0.0}, "Cl 3p": {"electrons_per_atom": 5.4, "centre_eV": -3.96, "lower_mark_eV": -5.8, "upper_mark_eV": -2.6}}, "shares_within_0.3_eV_of_the_valence_band_top_percent": {"Ti 3d": 89, "Cl 3p": 9, "the rest": 2}, "shares_within_0.3_eV_of_the_conduction_band_bottom_percent": {"Ti 3d": 93, "Cl 3p": 4, "Al 3p": 1, "the rest": 2}, "shares_of_the_highest_filled_state_percent": {"Ti 3d": 88, "Cl 3p": 11, "the rest": 1}, "shares_of_the_lowest_empty_state_percent": {"Ti 3d": 92, "Cl 3p": 4, "Al 3p": 2, "the rest": 3}}, "ground_state": {"method": "r²SCAN+U+rVV10", "program": "our DFT code", "energy_above_hull_meV_per_atom": 21, "magnetic_order": "antiferromagnetic"}, "notes_on_the_results": {"notes": ["Part of Al 3p lies far down, among the s bands, which pull its lower mark down to −16.5 eV, and can pull its centre too, which comes out at −9.65 eV, so neither is given as a value.", "The remaining notes are on the crystal's structure and ground state.", "The electrons with a U may settle in several states, and this is the lowest that a search found in this cell."]}, "run_times": {"this_property": ["Our DFT code, r²SCAN+U+rVV10 single point with density of states (44 atoms, 3×3×3 k-mesh, 180-point k-mesh for the density of states, spin-polarised): 5.5 min on 16 vCPUs (AMD EPYC)."]}}